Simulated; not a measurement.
{"formula": "C14H21NO", "space_group": "P2_1", "property": "Bader charges", "method": {"name": "r²SCAN+rVV10, with Bader's analysis of the density", "program": "our DFT code", "known_error": "In our tests on over 100 crystals, our DFT code's and VASP's mean charges of an element differed by 0.01 e in the median, and by about 0.3 e at most, in perchlorates, where our DFT code's match a calculation with all the electrons."}, "notes": ["Sites are numbered by element in the order of the structure's list, and are given only where an element's atoms differ by 0.05 e or more.", "A Bader charge is not an oxidation state: in a salt it's usually smaller, and in an alloy it also counts how the atoms share the space.", "Our own script averages the atoms' charges, and gives any maximum of the density on a bond between two like atoms of a non-metal or metalloid to those atoms.", "The remaining notes are on the crystal's structure and ground state.", "In a crystal of molecules, the gap in r²SCAN+rVV10 was typically 35 to 45% narrower than by G₀W₀ in our tests."], "values": {"mean_charges_e": {"C": 0.15, "H": 0.01, "O": -1.21, "N": -1.06}, "charges_of_unlike_sites_e": {"C1": 0.03, "C2": 0.02, "C3": 0.01, "C4": 0.02, "C5": 0.01, "C6": 0.06, "C7": -0.04, "C8": -0.01, "C9": 0.3, "C10": 0.32, "C11": 0.0, "C12": 1.0, "C13": -0.01, "C14": 0.33, "H1": 0.0, "H2": -0.01, "H3": -0.01, "H4": -0.01, "H5": -0.02, "H6": -0.01, "H7": -0.02, "H8": 0.0, "H9": 0.03, "H10": 0.01, "H11": 0.06, "H12": 0.0, "H13": 0.01, "H14": 0.03, "H15": -0.01, "H16": 0.0, "H17": 0.01, "H18": 0.05, "H19": 0.06, "H20": 0.01, "H21": 0.04}, "mean_basin_volumes_Å3": {"C": 8.2, "H": 6.7, "O": 18.5, "N": 10.8}}, "structure": {"cell": {"a": 9.144, "b": 6.676, "c": 9.614, "beta": 101.36}, "sites": [["C", "2a", 0.0004, 0, 0.3866], ["C", "2a", 0.0402, 0.2877, 0.2305], ["C", "2a", 0.073, 0.6762, 0.7009], ["C", "2a", 0.0734, 0.8578, 0.2967], ["C", "2a", 0.1142, 0.1474, 0.1397], ["C", "2a", 0.1879, 0.9686, 0.2264], ["C", "2a", 0.2554, 0.8255, 0.1387], ["C", "2a", 0.3089, 0.1387, 0.7703], ["C", "2a", 0.3811, 0.7218, 0.1841], ["C", "2a", 0.3774, 0.2889, 0.6785], ["C", "2a", 0.4228, 0.9708, 0.8185], ["C", "2a", 0.4392, 0.5691, 0.097], ["C", "2a", 0.4668, 0.8762, 0.6864], ["C", "2a", 0.4645, 0.5409, 0.3945], ["H", "2a", 0.0124, 0.2916, 0.7866], ["H", "2a", 0.0127, 0.9134, 0.8333], ["H", "2a", 0.0294, 0.0905, 0.0514], ["H", "2a", 0.081, 0.4189, 0.5652], ["H", "2a", 0.0859, 0.0566, 0.4746], ["H", "2a", 0.1223, 0.7775, 0.6337], ["H", "2a", 0.1265, 0.3535, 0.3138], ["H", "2a", 0.129, 0.734, 0.3609], ["H", "2a", 0.1643, 0.6217, 0.7839], ["H", "2a", 0.1968, 0.2284, 0.0927], ["H", "2a", 0.1957, 0.7958, 0.031], ["H", "2a", 0.2063, 0.0725, 0.7104], ["H", "2a", 0.2763, 0.0226, 0.3125], ["H", "2a", 0.2817, 0.2147, 0.8625], ["H", "2a", 0.3162, 0.2875, 0.5686], ["H", "2a", 0.3485, 0.5069, 0.3984], ["H", "2a", 0.3674, 0.8115, 0.6193], ["H", "2a", 0.3746, 0.4406, 0.7197], ["H", "2a", 0.3809, 0.8584, 0.8828], ["H", "2a", 0.4551, 0.2529, 0.2817], ["H", "2a", 0.4747, 0.0527, 0.4962], ["O", "2a", 0.3823, 0.5258, 0.9747], ["N", "2a", 0.4664, 0.7386, 0.3262]], "relaxed_in": "r²SCAN+rVV10", "starting_structure": "a measured one from the Crystallography Open Database"}, "ground_state": {"method": "r²SCAN+rVV10", "program": "our DFT code", "energy_above_hull_meV_per_atom": 133, "magnetic_order": "none"}, "notes_on_the_results": {"notes": ["The remaining notes are on the crystal's structure and ground state.", "Its volume ends 5% smaller than in the measured structure from which it began. The calculation leaves out thermal and zero-point expansion."]}, "run_times": {"this_property": ["Our DFT code, r²SCAN+rVV10 single point with Bader charges (74 atoms, 72 k-points): 34 s on 16 vCPUs (AMD EPYC)."]}}